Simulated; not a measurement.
{"formula": "In3Ga3Sn", "space_group": "R-3", "property": "plasma frequency and Fermi velocity", "method": {"name": "r²SCAN", "program": "The DFT code and BoltzTraP2 26.3.1", "known_error": "In our tests on 28 metals, its plasma frequencies missed the measured ones by 13% in the median and were mostly too high, most of all in the magnets Fe and FeSn, at 1.7 and 2.6 times the measured."}, "notes": ["BoltzTraP2 interpolated the bands from 13842 irreducible k-points. The sums over the Fermi surface are at 300 K, without spin–orbit coupling. The plasma frequency is Drude's, unscreened. All electrons are taken to have one mean free path λ, which isn't calculated. Correlations that make electrons heavier are left out.", "The remaining notes are on the crystal's structure and ground state.", "r²SCAN puts grey tin, the reference for Sn, about 0.1 eV per atom too far below white tin, the metal (against the real difference in Mehl et al., arXiv:2010.07168). So a metal's formation energy can be about 0.1 eV too high for each Sn atom, as our fit to measured intermetallics also finds, with a wide scatter. That changes its energy above the hull only where elemental Sn is a competing phase."], "caution": "The crystal's structure or ground state is in some doubt; see the notes after the results.", "values": {"plasma_frequency_eV": 6.24, "rms_fermi_velocity_1e5_m_per_s": 10.0, "resistivity_times_mean_free_path_1e-16_ohm_m2": 13.5, "lowest_plasma_frequency_eV": 5.45, "highest_plasma_frequency_eV": 6.59, "resistivity_times_mean_free_path_along_best_axis_1e-16_ohm_m2": 12.3, "resistivity_times_mean_free_path_along_worst_axis_1e-16_ohm_m2": 16.6}, "structure": {"cell": {"a": 8.206, "c": 17.119}, "sites": [["In", "18f", 0.1119, 0.2544, 0.4214], ["Ga", "18f", 0.1269, 0.28, 0.9465], ["Sn", "6c", 0, 0, 0.1794]], "relaxed_in": "r²SCAN", "starting_structure": "a calculated one from the Alexandria database"}, "ground_state": {"method": "r²SCAN", "program": "dft", "energy_above_hull_meV_per_atom": 108, "magnetic_order": "none"}, "notes_on_the_results": {"notes": ["The plasma frequency is 6.59 eV in the ab plane and 5.45 along c, with a root mean square of 6.24. On their own k-mesh, these sums have 0.35 states per eV and atom at the Fermi level.", "The resistivity times λ is 12.3 × 10⁻¹⁶ Ω m² in the ab plane and 16.6 along c, with a harmonic mean of 13.5.", "The remaining notes are on the crystal's structure and ground state.", "The crystal's relaxation moved far from the starting structure.", "Started from a learned potential's guess instead, DFT relaxes the crystal into another form, with space group R-3 and 25.58 Å³ per atom, which is 6 meV per atom lower, and which the energy above the hull doesn't count."]}, "run_times": {"this_property": ["r²SCAN single point with band energies, 23 runs (14 atoms, 162 k-points): from 12 s (bands at 56 k-points) to 2.7 min (bands at 1,977 k-points) on 16 vCPUs, summing to 28 min.", "BoltzTraP2, band interpolation and Boltzmann transport, 5 runs (14 atoms): from 7 s (7 bands, 56 irreducible k-points) to 43 s (7 bands, 2,613 irreducible k-points) on 4 vCPUs (AMD EPYC), summing to 84 s.", "BoltzTraP2, band interpolation and Boltzmann transport, 2 runs (14 atoms, 8 bands): 2.2 min (6,842 irreducible k-points) and 11 min (13,842 irreducible k-points) on 32 vCPUs (Intel Xeon).", "Together these used 15 vCPU-hours."]}}